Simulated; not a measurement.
{"formula": "Sc3Co2Si4", "space_group": "C2/m", "property": "relaxed structure and formation energy", "method": {"name": "r²SCAN", "program": "dft", "known_error": "On alloys and other crystals with few anions or none in our tests, it missed measured formation enthalpies by 0.05 eV per atom and volumes by 1.5% on average. Its competing phases and elements may have used any of our builds. Put on one zero, their energies agreed within 0.13 meV per atom in nine of ten, but about one magnetic run in fifty ended in another state."}, "notes": ["A learned potential took the relaxation's first steps, and DFT finished it. No distortion of lower symmetry was looked for, except any that an order of spins or orbitals brings, so the crystal may be unstable against one.", "The hull is built from a list of measured and predicted phases of these elements, in the same method. Most of those were relaxed by a learned potential and then loosely by DFT, which in a few left the potential's cell as it was.", "In our tests the cohesive energies of 22 transition metals missed by 0.4 eV per atom on average, and a compound carries its elements' errors in proportion.", "The states at the Fermi level are averaged over about 0.1 eV.", "A label such as Sc1 counts that element's sites, in the structure's order.", "The formation energy is relative to hcp Sc (ferromagnetic in r²SCAN, unlike the real metal; the moments lower that metal by about 40 meV per Sc atom), ferromagnetic fcc Co (lower in r²SCAN than its usual form) and diamond Si.", "Our list of phases has no other structure of this formula, so none was compared.", "r²SCAN puts the magnetic metals Cr, Fe and Co too low in energy beside many of their compounds, so one that has been made can seem unstable, most of all where that element is among its competing phases. In our tests, the formation energies of CoSb, Co₂P, Zr₂Co, HfCo₂, FeGe, FeSi and Cr₃Si lay about 0.1 to 0.2 eV per atom above measured ones, but those of Pt's alloys with Cr or Fe (CrPt₃, FePt, FePt₃ and Fe₃Pt) lay about as far below."], "values": {"formation_energy_eV_per_atom": -0.762, "energy_above_hull_meV_per_atom": 24, "cohesive_energy_eV_per_atom": 5.23, "band_gap_eV": 0.0, "states_at_fermi_level_per_eV_per_atom": 0.54, "unenhanced_sommerfeld_coefficient_mJ_per_K2_per_mol_of_atoms": 1.27, "density_g_per_cm3": 4.41, "volume_Å3_per_atom": 15.28, "magnetic_order": "none", "dimensions_of_bonding": 3, "is_polar": false, "nearest_neighbours_Å": {"Co–Si": 2.22, "Sc–Co": 2.7, "Sc–Si": 2.74}, "neighbours": {"Sc1": "8 Si (4 at 2.83, 2 at 2.89 and 2 at 3.02 Å), 4 Co at 3.43 Å and 4 Sc at 3.49 Å", "Sc2": "4 Co (1 at 2.70, 2 at 2.84 and 1 at 2.97 Å), 8 Si at 2.74 to 3.12 Å and 3 Sc (1 at 3.16 and 2 at 3.49 Å)", "Co": "4 Si (2 at 2.22, 1 at 2.26 and 1 at 2.30 Å), 4 Sc (1 at 2.70, 2 at 2.84 and 1 at 2.97 Å) and 2 Co at 2.77 Å", "Si1": "3 Co (2 at 2.22 and 1 at 2.30 Å), 1 Si at 2.63 Å and 6 Sc at 2.82 to 3.12 Å", "Si2": "1 Co at 2.26 Å, 2 Si at 2.46 Å and 6 Sc at 2.74 to 3.02 Å"}, "lowest_mixture_of_other_formulas": [{"formula": "ScCo2Si2", "space_group": "I4/mmm", "share_of_atoms": 0.556, "formation_energy_eV_per_atom": -0.72, "structure_is_from": "the Materials Project"}, {"formula": "ScSi", "space_group": "Cmcm", "share_of_atoms": 0.444, "formation_energy_eV_per_atom": -0.87, "structure_is_from": "the Materials Project"}], "energy_above_that_mixture_meV_per_atom": 24}, "structure": {"cell": {"a": 9.893, "b": 3.906, "c": 7.46, "beta": 107.41}, "sites": [["Sc", "2a", 0, 0, 0], ["Sc", "4i", 0.3782, 0, 0.3067], ["Co", "4i", 0.3109, 0, 0.6314], ["Si", "4i", 0.0937, 0, 0.4063], ["Si", "4i", 0.2828, 0, 0.9217]], "relaxed_in": "r²SCAN", "before_relaxation": {"source": "a calculated one from the Alexandria database", "space_group": "C2/m", "cell": {"a": 9.926, "b": 3.926, "c": 7.501, "beta": 107.79}, "sites": [["Sc", "2a", 0, 0, 0], ["Sc", "4i", 0.3777, 0, 0.3066], ["Co", "4i", 0.3119, 0, 0.6326], ["Si", "4i", 0.0919, 0, 0.4059], ["Si", "4i", 0.2833, 0, 0.9221]]}}, "notes_on_the_results": {"notes": ["The relaxed crystal is itself among the listed phases, one from Alexandria.", "No lower state came from starting with parallel or opposed spins."]}, "run_times": {"relaxation_and_ground_state": ["The learned potential PET-OMat, first guess at the structure, which DFT may not use (9 atoms): 7 s on 4 vCPUs (AMD EPYC).", "r²SCAN single point, 4 runs (9 atoms): from 11 s (240 k-points, light settings) to 28 s (72 k-points, spin-polarised) on 4 vCPUs, summing to 77 s.", "r²SCAN single point, 9 runs: from 7 s (9 atoms, 240 k-points, spin-polarised, light settings) to 28 s (18 atoms, 120 k-points, spin-polarised, light settings) on 16 vCPUs (AMD EPYC), summing to 2.3 min.", "r²SCAN relaxation (9 atoms, 288 k-points, 6 steps): 12 s on 16 vCPUs (AMD EPYC).", "r²SCAN single point with band energies (9 atoms, 384 k-points, bands at 451 k-points): 11 s on 16 vCPUs (AMD EPYC).", "Together these used 49 vCPU-minutes."]}}